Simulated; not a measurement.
{"formula": "LaNiZn", "space_group": "C2/m", "property": "relaxed structure and formation energy", "method": {"name": "r²SCAN", "program": "dft", "known_error": "On alloys and other crystals with few anions or none in our tests, it missed measured formation enthalpies by 0.05 eV per atom and volumes by 1.5% on average. Its competing phases and elements may have used any of our builds. Put on one zero, their energies agreed within 0.13 meV per atom in nine of ten, but about one magnetic run in fifty ended in another state."}, "notes": ["A learned potential took the relaxation's first steps, and DFT finished it. No distortion of lower symmetry was looked for, except any that an order of spins or orbitals brings, so the crystal may be unstable against one.", "The hull is built from a list of measured and predicted phases of these elements, in the same method. Most of those were relaxed by a learned potential and then loosely by DFT, which in a few left the potential's cell as it was.", "In our tests the cohesive energies of 22 transition metals missed by 0.4 eV per atom on average, and a compound carries its elements' errors in proportion.", "The states at the Fermi level are averaged over about 0.1 eV.", "The formation energy is relative to double hcp La, ferromagnetic fcc Ni and hcp Zn."], "values": {"formation_energy_eV_per_atom": -0.378, "energy_above_hull_meV_per_atom": 0, "cohesive_energy_eV_per_atom": 3.73, "band_gap_eV": 0.0, "states_at_fermi_level_per_eV_per_atom": 0.64, "unenhanced_sommerfeld_coefficient_mJ_per_K2_per_mol_of_atoms": 1.51, "density_g_per_cm3": 7.15, "volume_Å3_per_atom": 20.37, "magnetic_order": "none", "dimensions_of_bonding": 3, "is_polar": false, "nearest_neighbours_Å": {"Ni–Zn": 2.46, "La–Ni": 2.64}, "neighbours": {"La": "4 Ni (1 at 2.64, 1 at 2.85 and 2 at 3.15 Å), 7 Zn at 3.26 to 3.36 Å and 4 La (1 at 3.58, 1 at 3.78 and 2 at 3.90 Å) [1 more Ni at 3.66 Å]", "Ni": "3 Zn (2 at 2.46 and 1 at 2.48 Å), 2 Ni at 2.61 Å and 4 La (1 at 2.64, 1 at 2.85 and 2 at 3.15 Å)", "Zn": "3 Ni (2 at 2.46 and 1 at 2.48 Å), 7 La at 3.26 to 3.36 Å and 1 Zn at 3.26 Å"}, "lowest_mixture_of_other_formulas": [{"formula": "La3Ni4Zn2", "space_group": "C2/m", "share_of_atoms": 0.512, "formation_energy_eV_per_atom": -0.342, "structure_is_from": "OQMD"}, {"formula": "LaNiZn2", "space_group": "Cmcm", "share_of_atoms": 0.293, "formation_energy_eV_per_atom": -0.406, "structure_is_by_analogy": true}, {"formula": "La11Ni4Zn9", "space_group": "Cmmm", "share_of_atoms": 0.195, "formation_energy_eV_per_atom": -0.332, "structure_is_from": "Alexandria"}], "energy_above_that_mixture_meV_per_atom": -19}, "structure": {"cell": {"a": 11.343, "b": 4.288, "c": 5.108, "beta": 100.26}, "sites": [["La", "4i", 0.1185, 0, 0.3105], ["Ni", "4i", 0.2085, 0, 0.8686], ["Zn", "4i", 0.3996, 0, 0.1917]], "relaxed_in": "r²SCAN", "before_relaxation": {"source": "a calculated one from the Open Quantum Materials Database", "space_group": "C2/m", "cell": {"a": 11.402, "b": 4.284, "c": 5.133, "beta": 100.64}, "sites": [["La", "4i", 0.1187, 0, 0.3066], ["Ni", "4i", 0.2121, 0, 0.865], ["Zn", "4i", 0.402, 0, 0.2043]]}}, "notes_on_the_results": {"notes": ["Another structure of this formula, one built by analogy with a form of LaPdZn, in space group Pnma, lies 23 meV per atom above the crystal.", "Another structure of this formula, one from the Materials Project in space group P-62m, lies 26 meV per atom above the crystal.", "No lower state came from starting with parallel or opposed spins."]}, "run_times": {"relaxation_and_ground_state": ["The learned potential PET-OMat, first guess at the structure, which DFT may not use (6 atoms): 11 s on 4 vCPUs (AMD EPYC).", "r²SCAN single point, 8 runs (6 atoms): from 10 s (288 k-points, light settings) to 28 s (768 k-points) on 4 vCPUs (AMD EPYC), summing to 2.4 min.", "r²SCAN single point, 4 runs (12 atoms, spin-polarised, light settings): from 10 s (135 k-points) to 11 s (144 k-points) on 16 vCPUs (AMD EPYC), summing to 41 s.", "r²SCAN relaxation (6 atoms, 360 k-points, 7 steps): 15 s on 16 vCPUs (AMD EPYC).", "r²SCAN single point with band energies (6 atoms, 405 k-points, bands at 540 k-points): 11 s on 16 vCPUs (AMD EPYC).", "Together these used 28 vCPU-minutes."]}}